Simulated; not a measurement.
{"material": "amorphous Sb₅₄Ge₁₅Se₃₁", "nominal_atomic_percent": {"Ge": 15.0, "Sb": 54.0, "Se": 31.0}, "how_its_cells_were_made": "A learned potential (a NEP) cooled 6 melts of about 100 atoms (starting temperature 1200 K) at 0.7 K/ps, under 0.3 GPa, and another, PET-MAD, annealed them. VASP, in r²SCAN+rVV10 without spin, then relaxed each glass's atoms and volume at 0 K. The melts were cooled under a load, which was chosen to bring six trial glasses near their measured densities. So fast a quench leaves more disorder than a real glass has, and the composition may really crystallise or unmix.", "cell": "Number 3 of 6. One cell's values scatter about the glass's.", "atoms_in_the_cell": {"Ge": 15, "Sb": 54, "Se": 31}, "structure": {"method": "A learned potential's quench, last relaxed in r²SCAN+rVV10 by our DFT code.", "cubic_cell_side_angstrom": 14.395, "positions_angstrom": {"Ge": [[11.91, 5.53, 13.62], [3.33, 13.86, 4.81], [3.71, 4.38, 12.2], [7.92, 10.43, 7.29], [6.59, 6.65, 13.42], [13.6, 2.65, 1.49], [11.02, 2.1, 12.91], [1.1, 6.14, 1.62], [13.29, 4.07, 8.28], [3.87, 1.2, 10.83], [3.31, 8.24, 11.13], [3.64, 13.02, 9.08], [11.65, 5.2, 10.01], [1.75, 11.07, 6.4], [1.03, 2.39, 5.93]], "Sb": [[1.73, 3.53, 2.14], [8.67, 0.08, 3.96], [2.5, 7.27, 14.01], [11.53, 10.46, 10.64], [7.21, 5.93, 10.92], [2.51, 2.61, 8.22], [3.35, 11.12, 13.07], [0.44, 12.02, 2.68], [1.21, 7.99, 3.6], [10.09, 6.97, 8.68], [11.2, 9.18, 2.66], [9.55, 7.97, 11.3], [9.96, 11.95, 2.79], [9.09, 1.19, 0.14], [2.21, 13.09, 0.52], [5.09, 1.76, 5.81], [7.28, 9.66, 11.06], [13.06, 7.6, 4.98], [12.11, 9.0, 8.14], [5.66, 2.63, 3.17], [6.62, 8.84, 0.65], [9.78, 4.1, 11.67], [5.68, 7.88, 9.47], [11.23, 14.26, 11.45], [3.91, 5.32, 8.51], [5.08, 8.48, 5.26], [2.08, 9.43, 8.89], [14.22, 13.87, 13.43], [11.49, 5.65, 3.45], [7.76, 6.13, 2.83], [6.1, 11.78, 5.89], [6.66, 11.5, 13.87], [7.25, 7.78, 7.02], [7.42, 10.72, 3.51], [13.34, 13.22, 7.8], [0.15, 6.01, 6.89], [9.49, 11.95, 14.31], [8.36, 0.01, 11.97], [4.56, 5.32, 0.12], [8.53, 3.06, 3.34], [10.24, 9.09, 14.35], [8.85, 3.35, 6.18], [3.78, 9.36, 1.05], [7.29, 0.04, 6.5], [6.13, 4.49, 6.46], [9.0, 8.19, 4.26], [8.47, 2.17, 9.98], [2.83, 7.46, 6.82], [12.88, 9.4, 13.01], [5.17, 5.8, 4.04], [10.43, 13.13, 7.42], [3.75, 1.31, 0.15], [8.71, 5.3, 0.08], [5.37, 12.25, 1.99]], "Se": [[13.16, 6.46, 1.16], [0.26, 9.59, 1.73], [13.74, 11.36, 5.99], [1.37, 9.81, 12.05], [14.18, 7.56, 8.99], [10.95, 0.08, 5.27], [7.29, 3.11, 14.32], [2.12, 2.66, 12.82], [6.15, 0.35, 1.76], [1.24, 0.68, 4.21], [2.27, 13.48, 7.11], [10.84, 1.24, 9.21], [4.43, 10.82, 9.11], [10.66, 5.16, 6.03], [5.48, 0.06, 9.18], [13.08, 0.32, 1.26], [2.08, 13.75, 10.67], [2.62, 11.47, 4.01], [5.18, 0.21, 12.73], [5.45, 3.57, 10.79], [12.88, 11.79, 14.28], [13.11, 2.39, 6.54], [8.12, 11.49, 9.4], [10.09, 10.64, 6.28], [13.1, 3.28, 13.56], [12.08, 3.06, 3.22], [1.49, 4.38, 4.6], [13.1, 6.32, 11.66], [2.34, 5.91, 10.79], [0.5, 3.04, 9.75], [13.74, 11.93, 10.0]]}}, "density": {"method": "The volume that VASP's r²SCAN+rVV10 gave after the learned potential's quench.", "known_error": "It was about 4% under the measured density in 32 chalcogenide glasses and films.", "g_per_cm3": 5.63}, "thermal_conductivity": {"method": "Calculated by the harmonic theory of Allen and Feldman, in r²SCAN+rVV10 without spin, by our plane-wave PAW DFT code. That relaxed the cell's atoms again at its volume, to 0.003 eV/Å, and found its force constants by perturbation theory, at 300 eV and Γ. They were interpolated to 4×4×4 wavevectors. The long-ranged forces of the Born charges are left out in this cell, where the filled and empty levels at that k-point, which may be a defect's, lie within 0.5 eV, and the levels there are smeared by 0.05 eV. A mode's diffusivity sums its couplings to the others by the heat flux, and we gave that sum's delta function a Gaussian's standard deviation of 0.34 meV, which is four spacings of the lower half of the modes. The modes have Bose–Einstein statistics, and the structure is frozen at every temperature. Anharmonicity, the long free paths of sound waves, any electrons' heat and a film's interfaces are left out.", "known_error": "It usually reads low, and it failed its check on changes. For about 35 chalcogenide glasses and films at room temperature, it gave a median of about 0.75 of the measured value, and 0.6 to 1.15 for eight in ten. Most bulk selenides read about 0.7, as did Ge₂Sb₂Te₅, the best-measured film, while one laboratory's films and two Te-rich glasses mostly read high. It followed the changes among bulk Ge–Ga–Se glasses, but among like tellurides it did worse than assuming none. Other temperatures are unchecked, and many such glasses soften or crystallise below 600 K.", "at_300_k_w_per_m_k": 0.166, "along_x_y_and_z_at_300_k_w_per_m_k": [0.155, 0.186, 0.156], "by_temperature_w_per_m_k": {"100 K": 0.154, "150 K": 0.161, "200 K": 0.163, "250 K": 0.165, "300 K": 0.166, "400 K": 0.166, "500 K": 0.167, "600 K": 0.167}}, "run_times": ["r²SCAN+rVV10 relaxation, perturbation theory and Allen–Feldman sums in our DFT code (100 atoms): 1,024 s on 16 vCPUs (AMD EPYC)."]}